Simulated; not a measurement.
{"formula": "LaVO4", "space_group": "P2_1/c", "property": "relaxed structure and ground state", "method": {"name": "PBE0", "program": "dft", "in_general": "The crystal is relaxed with density functional theory in a plane-wave PAW code, using PBE0, a hybrid functional with a quarter of exact exchange, with spin. DFT starts from a learned potential's guess (PET-MAD or PET-OMat) where that lies near the starting structure, and from the starting structure too where the guess goes far. A few collinear magnetic orders are tried wherever a moment survives, and the relaxation keeps the starting symmetry unless such an order lowers it. All this is at 0 K, for perfectly ordered crystals, without zero-point energy, spin–orbit coupling, a Hubbard U or long-range dispersion forces. Here r²SCAN relaxes each crystal first and searches its magnetic orders. PBE0 then relaxes it again on a coarser k-mesh, and its energy is corrected to the usual mesh by the change that r²SCAN shows between the two. In HSE06, where we tested it, that leaves an error of about 2 meV per atom in an insulator, and up to 20 in a metal. Where both functionals give a crystal no moments and a gap of over 0.15 eV, and r²SCAN shows that the coarser mesh displaces its structure, that is corrected in the same way."}, "values": {"volume_Å3_per_atom": 13.9, "density_g_per_cm3": 5.06, "band_gap_eV": 6.05, "least_direct_gap_eV": 6.15, "magnetic_order": "none"}, "structure": {"cell": {"a": 6.71, "b": 7.284, "c": 8.391, "beta": 125.58}, "sites": [["La", "4e", 0.1796, 0.1549, 0.2794], ["V", "4e", 0.312, 0.6633, 0.1986], ["O", "4e", 0.1126, 0.6579, 0.6142], ["O", "4e", 0.1788, 0.002, 0.7522], ["O", "4e", 0.3444, 0.6028, 0.0214], ["O", "4e", 0.3953, 0.2178, 0.1188]], "relaxed_in": "PBE0", "starting_structure": "a measured one from the Crystallography Open Database", "before_relaxation": {"space_group": "P2_1/c", "cell": {"a": 6.725, "b": 7.283, "c": 8.399, "beta": 125.8}, "sites": [["La", "4e", 0.1726, 0.1572, 0.2762], ["V", "4e", 0.3143, 0.6648, 0.1992], ["O", "4e", 0.1102, 0.6564, 0.6143], ["O", "4e", 0.1829, 0.0021, 0.7554], ["O", "4e", 0.3413, 0.605, 0.0171], ["O", "4e", 0.3902, 0.2205, 0.1179]]}}, "measured": ["Measured at an unlisted temperature: a = 6.725 Å, b = 7.283 Å, c = 8.399 Å and β = 125.80° (Journal of Applied Crystallography, 2010; COD 2300278). The relaxed volume is the same. In the measured cell, the relaxed fractional coordinates put every atom within 0.05 Å of its measured place."], "notes_on_the_results": {"notes": ["Relaxed LaVO₄: space group P2_1/c, 24 atoms in the primitive cell, 13.90 Å³ per atom, 5.06 g/cm³", "Neighbours: La has 9 O at 2.50 to 2.92 Å [1 more O at 3.39 Å]. V has 4 O at 1.68 to 1.71 Å [VO₄ tetrahedron, angles 101 to 116°]. O1 has 1 V at 1.70 Å and 3 La (1 at 2.57, 1 at 2.69 and 1 at 2.92 Å). O2 has 1 V at 1.71 Å and 2 La at 2.51 and 2.53 Å. O3 has 1 V at 1.68 Å and 2 La at 2.50 and 2.63 Å. O4 has 1 V at 1.69 Å and 2 La at 2.50 and 2.53 Å. The shortest La–V distance is 3.31 Å.", "Formation energy: −3.166 eV per atom, from double hcp La (space group P6_3/mmc), bcc V (space group Im-3m) and O₂ molecules.", "Magnetism: no moments.", "r²SCAN had relaxed the crystal to 13.93 Å³ per atom.", "Band gap (PBE0): 6.05 eV, indirect, from the zone-boundary point k = (0.5, 0, 0) to a point near k = (0.5, 0.37, 0). The least direct gap is 6.15 eV, at a point near k = (0.33, 0.11, 0.2). On this structure r²SCAN's gap is 4.05 eV, and its least direct gap is 4.13 eV. Here k is in the reciprocal axes of the conventional cell."]}, "run_times": {"this_calculation": ["The learned potential PET-OMat, first guess at the structure, which DFT may not use (24 atoms): 13 s on 4 vCPUs (AMD EPYC).", "r²SCAN single point, 3 runs (24 atoms): from 12 s (36 k-points, spin-polarised) to 18 s (120 k-points) on 16 vCPUs (AMD EPYC), summing to 42 s.", "r²SCAN single point (24 atoms, 12 k-points): 7 s on 4 vCPUs (AMD EPYC).", "r²SCAN relaxation (24 atoms, 36 k-points, 6 steps): 10 s on 16 vCPUs (AMD EPYC).", "PBE0 relaxation (24 atoms, 12 k-points, 6 steps): 45 s on 16 vCPUs (AMD EPYC).", "r²SCAN single point with band energies, 2 runs (24 atoms, 36 k-points): 8 s (bands at 57 k-points) and 26 s (bands at 90 k-points) on 16 vCPUs (AMD EPYC).", "PBE0 single point with band energies (24 atoms, 20 k-points, bands at 4 k-points): 25 s on 16 vCPUs (AMD EPYC).", "Together these used 43 vCPU-minutes."]}}